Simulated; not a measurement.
{"formula": "Rb4Ce3ScS8", "space_group": "R-3m", "property": "altermagnetism and spin splitting", "method": {"name": "r²SCAN+rVV10", "program": "dft", "known_error": "Its classing of a given order agreed with a second analysis for all 137 antiferromagnets in our tests, so it is as sure as the calculated order and structure."}, "notes": ["These values belong to the calculated collinear order, which may well not be the real one, and another order would have others.", "The remaining notes are on the crystal's structure and ground state.", "r²SCAN leaves the 4f electron of trivalent Ce at the Fermi level, which can make an insulator a metal. A partly filled 4f shell has several states in r²SCAN, and a calculation can end in one that is up to 0.1 eV per atom above the lowest.", "Beside the open 4f shell of trivalent Ce, Eu or Yb, the gap in r²SCAN+rVV10 usually opens at the 4f levels, and was 4 to 8 times too narrow in our tests on five oxides.", "r²SCAN+rVV10 can choose the wrong magnetic order, or give one to a crystal that really has none."], "caution": "The crystal's structure or ground state is in some doubt; see the notes after the results.", "structure": {"cell": {"a": 8.285, "c": 22.803}, "sites": [["Rb", "3a", 0, 0, 0], ["Rb", "9e", 0.5, 0, 0], ["Ce", "9d", 0.5, 0, 0.5], ["Sc", "3b", 0, 0, 0.5], ["S", "6c", 0, 0, 0.2341], ["S", "18h", 0.1567, 0.8433, 0.5643]], "relaxed_in": "r²SCAN+rVV10", "starting_structure": "a calculated one from the Alexandria database"}, "values": {"is_altermagnet": false, "largest_spin_moment_within_a_sphere_μB": 0.99}, "ground_state": {"method": "r²SCAN+rVV10", "program": "dft", "energy_above_hull_meV_per_atom": 24, "magnetic_order": "antiferromagnetic", "kind_of_order_is_decided_in_this_method": false}, "notes_on_the_results": {"notes": ["In the calculated order, spins are opposed in 2/3 of the Ce–Ce pairs at 4.14 Å. The real crystal's pattern can be another.", "It isn't an altermagnet, since a translation takes one spin's atoms to the other's, which makes the two spins' bands the same at every k-point. None of the orders that were searched is one.", "The remaining notes are on the crystal's structure and ground state.", "The magnetic order is undecided, since the states that were compared may fill their orbitals differently."]}}